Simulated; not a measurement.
{"title": "Infrared bands before and after a step. SiH₂* → SiH* + H*, bridging neighbouring atoms of two dimers in one row (Ge and Ge) on Si(001)-2×1", "sort": "decomposition of an adsorbed fragment", "process": "epitaxy on Si from the vapour, or its doping, pretreatment or contamination", "equation": "SiH₂* → SiH* + H*", "surface": "Si(001)-2×1: rows of dimers, eight to a cell. It is clean but for the reacting site. The site is neighbouring atoms of two dimers in one row (Ge and Ge), which the group bridges. In the equation, * marks a group on the surface.", "series": [{"series": "decomposition of an adsorbed fragment, as the site's atoms change (reaction: SiH₂* → SiH* + H*; crystal: Si; face: (001)-2×1; cover of the other sites: none; site: neighbouring atoms of two dimers in one row, bridged)", "what_changes": "the site's atoms", "here": "bridging neighbouring atoms of two dimers in one row (Ge and Ge)"}, {"series": "decomposition of an adsorbed fragment, as the site changes (reaction: SiH₂* → SiH* + H*; crystal: Si; face: (001)-2×1; cover of the other sites: none; site's atoms: Ge and Ge)", "what_changes": "the site", "here": "bridging neighbouring atoms of two dimers in one row (Ge and Ge)"}], "method": {"structures": "The slab has 7 atomic layers, and was built at the bulk's r²SCAN+rVV10 lattice constants. Its lowest two layers are held, as is the underside's ending of H. The top's reconstruction and cover were chosen, and weren't tested against others. A learned potential (or in a few steps a rule) proposed the step's product, and r²SCAN+rVV10 in our DFT code relaxed it and the surface before the step. Lower forms may exist. The periodic cell is 15.37 by 15.37 Å at 90°, with about 10 Å of vacuum along z. For this record each method relaxed all but the 64 held atoms again, in that same cell, by our quasi-Newton optimiser on VASP's forces, to 0.015 eV/Å unless a doubt says otherwise.", "dft": "Plane-wave PAW DFT in VASP 6.6.1, with a cutoff of 520 eV, the single k-point (0.25, 0.25), Gaussian smearing of 0.02 eV, a dipole correction, and no spin unless a note says so. A value is r²SCAN+rVV10's unless it names another method.", "vibrations": "Each method's force constants are from central differences of its forces, at ±0.03 Å, or ±0.015 Å for an H on C, N, O, F or another H. Only the atoms whose positions are listed move: the added and the reacting groups, some other groups whose bond to H the step stretches, shortens or turns, and some of the atoms that hold them. The others are held in place, and atoms that a translation of the slab relates share their constants.", "bands": "A band gathers nearby modes with one assignment, and gives their summed intensity and their mean wavenumber, weighted by the intensities of r²SCAN+rVV10's modes. Another method's modes, and those with every moving H replaced by D, are matched by overlap, and left out where that is poor. Modes under 300 cm⁻¹ aren't given, nor the slab's own, nor most that are dark because like groups move out of phase. A band's coupling is the kinetic energy that the held neighbours would have as free masses, as a share of its own. It's stated from 4%, where the band is less sure, and the band is left out from 8%, or from 30% for a ligand's own motion. Some that are given still lie among the slab's own phonons, and would mix with them.", "assignments": "Our code makes the assignments, by each bond's share of the potential energy and the bends' kinetic energies. Shares are rough for bends, and for bonds in a ring or a bridge, so a name with a share under half is unsure too. “On” lists a group's bonded neighbours, and a dash says nothing of a bond's order. Symmetric and antisymmetric compare a bridge's bonds to like atoms, and otherwise the like bonds of the atom that is named first. A force constant is the Cartesian one between the bond's two atoms, along the bond, and not a valence one.", "intensities": "An intensity is the usual double-harmonic one, per mole of cells, for only the named directions of the field. The normal one is from the slope of the whole cell's dipole, so it includes the slab's screening, and is that for a field in the vacuum. That slope is found from the forces in fields of ±0.1 V/Å. The in-plane one sums both directions, from PBEsol's Born charges by perturbation theory, with no dipole correction. These are rough on so few k-points, and what their sum misses zero by is taken off the slab's own heavy atoms. No in-plane one is given for a structure with spin, a gap under 0.5 eV or Born charges that failed our checks, where a band that looks weak may be strong for a field along the surface.", "anharmonicity": "“With anharmonicity” is an estimate for stretches of H, which takes each bond as a Morse oscillator whose exponent is from DFT's forces at ±0.06 Å, with one exponent for all of a carbon's H. It's rough for hydrogen-bonded groups."}, "known_errors": ["Against 31 measured bands of groups on semiconductors, r²SCAN+rVV10's wavenumbers (with anharmonicity for stretches of H, and otherwise harmonic) are a median 0.6% off, or 12 cm⁻¹, with 12 too high. 30 are within 6%, and the worst is 7% off. Of 23 differences of 20 cm⁻¹ or more between like bands, 23 have the right sign, and their median error is 30%. That passed our marks, which were a median of 2.5%, nine in ten within 6%, four signs in five, and differences to 50%.", "Intensities weren't checked on surfaces. In 21 measured bands of 8 small gases, r²SCAN+rVV10's are a median 18% off, and lie between 0.7 and 1.6 times the measured ones, which are themselves unsure by 10 to 20%.", "On 10 structures, letting one more shell of atoms move moved the bands above 1200 cm⁻¹ by a median of under 0.1% (at most 0.9%), and moved or split the lower ones by a median 0.7% (at most 7.4%). The former's intensities of over 10 km/mol changed by a median of under 1% (at most 87%).", "On 10 structures, a cutoff of 800 eV with finer grids (or on a metal a finer k-mesh and semicore shells) moved the bands above 1200 cm⁻¹ by a median 0.4% (at most 0.9%), and moved or split the lower ones by a median 0.2% (at most 2.1%). The former's intensities of over 10 km/mol changed by a median 3% (at most 25%).", "Wavenumbers are unscaled, and are for this one structure at rest, with its periodic images moving in phase. Overtones, Fermi resonances, line widths, temperature, other conformers and sites, and coupling to groups that are held are all left out."], "before_the_step": {"moving_atoms": "Ge₂SiH₂", "modes_given": "7 of 15", "bands": [{"assignment": "antisymmetric Si–H stretch of SiH₂ on two Ge", "at": "Si145", "modes": 1, "harmonic_per_cm": {"r²SCAN+rVV10": 2184, "rev-vdW-DF2": 2109, "PBEsol": 2112}, "with_anharmonicity_per_cm": 2104, "harmonic_with_D_per_cm": 1580, "normal_intensity_km_per_mol": {"r²SCAN+rVV10": 28, "rev-vdW-DF2": 31, "PBEsol": 28}, "bond_Å": {"r²SCAN+rVV10": 1.49, "rev-vdW-DF2": 1.503, "PBEsol": 1.506}, "force_constant_eV_per_Å2": 16.4}, {"assignment": "symmetric Si–H stretch of SiH₂ on two Ge", "at": "Si145", "modes": 1, "harmonic_per_cm": {"r²SCAN+rVV10": 2159, "rev-vdW-DF2": 2080, "PBEsol": 2083}, "with_anharmonicity_per_cm": 2079, "harmonic_with_D_per_cm": 1544, "normal_intensity_km_per_mol": {"r²SCAN+rVV10": 37, "rev-vdW-DF2": 36, "PBEsol": 31}, "bond_Å": {"r²SCAN+rVV10": 1.49, "rev-vdW-DF2": 1.503, "PBEsol": 1.506}, "force_constant_eV_per_Å2": 16.4}, {"assignment": "scissor of SiH₂ on two Ge", "at": "Si145", "modes": 1, "harmonic_per_cm": {"r²SCAN+rVV10": 906, "rev-vdW-DF2": 874, "PBEsol": 854}, "harmonic_with_D_per_cm": 656, "normal_intensity_km_per_mol": {"r²SCAN+rVV10": 51, "rev-vdW-DF2": 48, "PBEsol": 44}}, {"assignment": "wag of SiH₂ on two Ge", "at": "Si145", "modes": 1, "harmonic_per_cm": {"r²SCAN+rVV10": 642, "rev-vdW-DF2": 607, "PBEsol": 599}, "harmonic_with_D_per_cm": 478, "normal_intensity_km_per_mol": {"r²SCAN+rVV10": 0.0, "rev-vdW-DF2": 0.0, "PBEsol": 0.0}}, {"assignment": "twist of SiH₂ on two Ge", "at": "Si145", "modes": 1, "harmonic_per_cm": {"r²SCAN+rVV10": 576, "rev-vdW-DF2": 545, "PBEsol": 542}, "harmonic_with_D_per_cm": 410, "normal_intensity_km_per_mol": {"r²SCAN+rVV10": 0.0, "rev-vdW-DF2": 0.0, "PBEsol": 0.0}}, {"assignment": "rock of SiH₂ on two Ge", "at": "Si145", "modes": 1, "harmonic_per_cm": {"r²SCAN+rVV10": 407, "rev-vdW-DF2": 377, "PBEsol": 372}, "harmonic_with_D_per_cm": 319, "normal_intensity_km_per_mol": {"r²SCAN+rVV10": 0.7, "rev-vdW-DF2": 0.5, "PBEsol": 0.5}}, {"assignment": "symmetric Ge–Si stretch of SiH₂ on two Ge", "at": "Si145", "coupling_percent": 6, "modes": 1, "harmonic_per_cm": {"r²SCAN+rVV10": 316, "rev-vdW-DF2": 301, "PBEsol": 309}, "harmonic_with_D_per_cm": 306, "normal_intensity_km_per_mol": {"r²SCAN+rVV10": 0.3, "rev-vdW-DF2": 0.2, "PBEsol": 0.2}, "bond_Å": {"r²SCAN+rVV10": 2.446, "rev-vdW-DF2": 2.465, "PBEsol": 2.444}, "force_constant_eV_per_Å2": 6.0}], "agreement": "rev-vdW-DF2's wavenumbers lie a mean 4.8% below r²SCAN+rVV10's, and it agrees on the order of 4 of 4 pairs of bands 20 to 200 cm⁻¹ apart. PBEsol's wavenumbers lie a mean 5.1% below r²SCAN+rVV10's, and it agrees on the order of 4 of 4 pairs of bands 20 to 200 cm⁻¹ apart.", "positions_Å": "Ge11 8.41 7.89 13.80; Ge15 8.34 11.37 13.78; Si145 7.60 9.62 15.32; H146 6.12 9.59 15.26; H147 8.02 9.62 16.75"}, "after_the_step": {"moving_atoms": "Ge₂Si₃H₂", "modes_given": "7 of 21", "bands": [{"assignment": "Si–H stretch of SiH on Ge and two Si", "at": "Si16", "modes": 1, "harmonic_per_cm": {"r²SCAN+rVV10": 2161, "rev-vdW-DF2": 2081, "PBEsol": 2092}, "with_anharmonicity_per_cm": 2080, "harmonic_with_D_per_cm": 1555, "normal_intensity_km_per_mol": {"r²SCAN+rVV10": 10, "rev-vdW-DF2": 11, "PBEsol": 8.6}, "in_plane_intensity_km_per_mol": {"PBEsol": 7.7}, "bond_Å": {"r²SCAN+rVV10": 1.492, "rev-vdW-DF2": 1.506, "PBEsol": 1.507}, "force_constant_eV_per_Å2": 16.2}, {"assignment": "Si–H stretch of SiH on two Ge and Si", "at": "Si145", "modes": 1, "harmonic_per_cm": {"r²SCAN+rVV10": 2083, "rev-vdW-DF2": 1986, "PBEsol": 1973}, "with_anharmonicity_per_cm": 1997, "harmonic_with_D_per_cm": 1499, "normal_intensity_km_per_mol": {"r²SCAN+rVV10": 2.9, "rev-vdW-DF2": 2.0, "PBEsol": 2.1}, "in_plane_intensity_km_per_mol": {"PBEsol": 280}, "bond_Å": {"r²SCAN+rVV10": 1.505, "rev-vdW-DF2": 1.522, "PBEsol": 1.527}, "force_constant_eV_per_Å2": 15.3}, {"assignment": "bend of SiH on Ge and two Si", "at": "Si16", "modes": 2, "harmonic_per_cm": {"r²SCAN+rVV10": 623, "rev-vdW-DF2": 596, "PBEsol": 585}, "range_per_cm": [599, 630], "harmonic_with_D_per_cm": 465, "normal_intensity_km_per_mol": {"r²SCAN+rVV10": 0.0, "rev-vdW-DF2": 0.0, "PBEsol": 0.0}, "in_plane_intensity_km_per_mol": {"PBEsol": 980}}, {"assignment": "bend of SiH on two Ge and Si", "at": "Si145", "modes": 1, "harmonic_per_cm": {"r²SCAN+rVV10": 619, "rev-vdW-DF2": 588, "PBEsol": 586}, "harmonic_with_D_per_cm": 460, "normal_intensity_km_per_mol": {"r²SCAN+rVV10": 0.0, "rev-vdW-DF2": 0.0, "PBEsol": 0.0}, "in_plane_intensity_km_per_mol": {"PBEsol": 4.8}}, {"assignment": "bend of SiH on two Ge and Si", "at": "Si145", "modes": 1, "harmonic_per_cm": {"r²SCAN+rVV10": 474, "rev-vdW-DF2": 451, "PBEsol": 435}, "harmonic_with_D_per_cm": 342, "normal_intensity_km_per_mol": {"r²SCAN+rVV10": 0.0, "rev-vdW-DF2": 0.0, "PBEsol": 0.0}, "in_plane_intensity_km_per_mol": {"PBEsol": 2.8}}, {"assignment": "antisymmetric Ge–Si stretch of SiH on two Ge and Si", "at": "Si145", "share_percent": 57, "mixed_with": "motion of the slab's own bonds (37%)", "modes": 1, "harmonic_per_cm": {"r²SCAN+rVV10": 350, "rev-vdW-DF2": 330, "PBEsol": 339}, "harmonic_with_D_per_cm": 339, "normal_intensity_km_per_mol": {"r²SCAN+rVV10": 0.1, "rev-vdW-DF2": 0.1, "PBEsol": 0.1}, "in_plane_intensity_km_per_mol": {"PBEsol": 56}, "bond_Å": {"r²SCAN+rVV10": 2.394, "rev-vdW-DF2": 2.421, "PBEsol": 2.404}, "force_constant_eV_per_Å2": 6.7}], "agreement": "rev-vdW-DF2's wavenumbers lie a mean 4.7% below r²SCAN+rVV10's, and it agrees on the order of 4 of 4 pairs of bands 20 to 200 cm⁻¹ apart. PBEsol's wavenumbers lie a mean 5.2% below r²SCAN+rVV10's, and it agrees on the order of 4 of 4 pairs of bands 20 to 200 cm⁻¹ apart.", "positions_Å": "Ge11 8.64 7.72 13.67; Ge15 8.54 11.49 13.75; Si16 10.98 11.50 13.70; Si27 7.80 9.64 12.29; Si145 7.56 9.57 14.78; H146 6.07 9.62 14.63; H147 11.43 11.50 15.12"}, "difference_spectrum": {"about": "r²SCAN+rVV10's harmonic spectrum of the moving groups alone, after the step less before, for a field along the normal, with Gaussian lines 20 cm⁻¹ wide at half height. These are its largest peaks above 970 cm⁻¹ that come from the bands given, each as the km/mol of one line of the same height. A band that only shifts makes a loss beside a gain, though one of the two can be too low or too weak to be listed. Gases aren't included. Nor are any groups that were held, whose intensities can change by as much or more, as an adsorbate screens or turns them.", "peaks": [{"per_cm": 2184, "loss": 29, "mostly": "antisymmetric Si–H stretch of SiH₂ on two Ge"}, {"per_cm": 2158, "loss": 27, "mostly": "symmetric Si–H stretch of SiH₂ on two Ge"}, {"per_cm": 2083, "gain": 2.9, "mostly": "Si–H stretch of SiH on two Ge and Si"}]}, "notes": ["The runs before the step had spin. They started from the moments of our DFT code's search for the lowest electronic state, and r²SCAN+rVV10's held the total moment at 0 μB. No other state was tried in VASP.", "Each run's warm-up is at the atoms' fixed density, where VASP warns that the stress and forces aren't correct. Those forces aren't used."], "run_times": ["r²SCAN+rVV10 relaxation in VASP, after a rough warm-up in PBEsol, 2 runs (147 atoms): 1,302 to 1,824 s each on 32 vCPUs (AMD EPYC).", "r²SCAN+rVV10 force constants and dipole derivatives by finite differences in VASP, after a rough warm-up in PBEsol, 5 runs (147 atoms): 7,697 to 12,543 s each on 32 vCPUs (AMD EPYC, Intel Xeon).", "r²SCAN+rVV10 forces in two fields along the normal in VASP, after a rough warm-up in PBEsol, 2 runs (147 atoms): 952 to 3,923 s each on 32 vCPUs (AMD EPYC).", "rev-vdW-DF2 relaxation in VASP, after a rough warm-up in PBEsol (147 atoms): 2,573 s on 32 vCPUs (AMD EPYC).", "rev-vdW-DF2 force constants and dipole derivatives by finite differences in VASP, after a rough warm-up in PBEsol, 2 runs (147 atoms): 2,478 to 6,622 s each on 32 vCPUs (AMD EPYC, Intel Xeon).", "rev-vdW-DF2 forces in two fields along the normal in VASP, after a rough warm-up in PBEsol (147 atoms): 1,816 s on 32 vCPUs (AMD EPYC).", "PBEsol relaxation in VASP, after a rough warm-up in PBEsol (147 atoms): 1,410 s on 32 vCPUs (AMD EPYC).", "PBEsol force constants and dipole derivatives by finite differences in VASP, after a rough warm-up in PBEsol (147 atoms): 8,908 s on 32 vCPUs (AMD EPYC).", "PBEsol forces in two fields along the normal in VASP, after a rough warm-up in PBEsol (147 atoms): 1,221 s on 32 vCPUs (AMD EPYC).", "rev-vdW-DF2 relaxation in VASP, after a rough warm-up in PBEsol (147 atoms): 1,850 s on 16 vCPUs (AMD EPYC).", "rev-vdW-DF2 force constants and dipole derivatives by finite differences in VASP, after a rough warm-up in PBEsol (147 atoms): 18,162 s on 16 vCPUs (AMD EPYC).", "rev-vdW-DF2 forces in two fields along the normal in VASP, after a rough warm-up in PBEsol (147 atoms): 894 s on 16 vCPUs (AMD EPYC).", "PBEsol relaxation in VASP, after a rough warm-up in PBEsol (147 atoms): 1,049 s on 16 vCPUs (AMD EPYC).", "PBEsol force constants and dipole derivatives by finite differences in VASP, after a rough warm-up in PBEsol (147 atoms): 11,316 s on 16 vCPUs (AMD EPYC).", "PBEsol Born charges by perturbation theory in VASP, after a rough warm-up in PBEsol (147 atoms): 3,060 s on 16 vCPUs (AMD EPYC).", "PBEsol forces in two fields along the normal in VASP, after a rough warm-up in PBEsol (147 atoms): 764 s on 16 vCPUs (AMD EPYC)."]}